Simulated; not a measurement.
{"material": "amorphous SiO₂/largely crystalline HfO₂ with an oxide layer of 50% Rb and 50% Zr", "family": "dipole layers between amorphous silica and largely crystalline hafnia", "design": {"dopant": "Rb", "codopant": "Zr", "share": 50}, "added_cations_1e14_per_cm2": {"Rb": 3.63, "Zr": 3.63}, "method": "Learned potentials made this structure. NEP89 quenched the two films, and PET-MAD relaxed them, and then, with every mass set to 25 u, melted the middle of the stack at 5000 K, held it at 3200 K for 4.5 ps, cooled it to 1400 K in 9 ps and then to 100 K, and relaxed it. r²SCAN at 500 eV (PAW, Γ point, dipole correction) then relaxed it for up to 12 steps, towards 0.12 eV/Å. Atoms tagged 0 stayed where the potentials put them, and those tagged 2 moved as one body. The undoped stacks' and crystalline oxides' values were calculated beforehand in the DFT code, with the same PAW files. A threshold shift is the vacuum step of a blank, which is the same stack with a layer of HfO₂, less this stack's.", "check_against_measurements": "This method missed its check: for six elements, differences between mean shifts were 0.32 V off, where 0.25 was allowed and predicting no change gives 0.44. That supports a large change's direction, and not its size. The other quantities are unchecked. No measured shift was compared for Rb. No measured shift was compared for Zr.", "limits": "There is no silicon channel, gate metal or fixed charge, and the layer was put at the interface by hand. The potentials have no explicit long-range electrostatics. PET-MAD's energies favour large dipoles more than r²SCAN's do, so it probably exaggerates differences between layers. The slab's free faces can set its gap. The melt's height is fixed by an assumed volume for each oxide, which the added thickness mostly repeats.", "note": "This is one small glass. Its step scatters from glass to glass by 0.6 to 1.2 V, depending on the layer, so only the mean of many is a prediction. A state's shares are as the DFT code divides it among the atoms, and another division would give other shares.", "zero_of_the_shifts": "The blank only adds HfO₂ to HfO₂, which should shift nothing, yet its vacuum step lies 0.26 ± 0.05 V from that of the stack with no layer, for an unknown cause. So the zero of these shifts is unsure by about that much, and those from the blank were mostly more negative than the measured ones.", "threshold_shift_of_all_cells_V": {"mean": -1.13, "standard_error": 0.084, "cells": 127, "mean_from_the_stack_with_no_layer": -0.869}, "r2SCAN": {"vacuum_step_hafnia_less_silica_eV": -0.77, "slab_gap_eV": 3.125, "highest_filled_state_shares": {"O": 0.94, "Si": 0.06, "Hf": 0.0, "Zr": 0.0, "Rb": 0.0}, "lowest_empty_state_shares": {"O": 0.38, "Si": 0.0, "Hf": 0.53, "Zr": 0.08, "Rb": 0.0}, "threshold_shift_V": -0.926, "largest_force_left_eV_per_angstrom": 0.06, "dopants": {"Rb": {"effective_coordination_number": 6.07, "oxygen_bond_angstrom": 2.914, "share_of_its_oxygens_on_Si": 0.58, "share_of_its_oxygens_on_Hf": 0.38}, "Zr": {"effective_coordination_number": 4.7, "oxygen_bond_angstrom": 2.038, "share_of_its_oxygens_on_Si": 0.25, "share_of_its_oxygens_on_Hf": 0.62}}, "Si_O_Si_bridges": 45, "oxygens_on_one_Si": 6, "O_O_bonds": 0}, "structure_from_the_learned_potentials": {"cell_angstrom": [10.5, 10.5, 29.0], "elements": "O O O O O Si Si O O O O O O O Si O O Si O O O Si Si Si Si O O Si O O O Si O Si O O O O O O O Si O O O Si O Si O O Si Si O O Si O Si O O Si Si O O O Si O Si O O Si O Si O O O O Hf Hf O Hf Hf O O O O O O O O Hf O O Hf Hf O Hf O Hf Hf O O O Hf O Hf Hf O Hf O Hf O O O O Hf O Hf Hf O Hf O Hf O Hf O O O O O O O O O O O O O O O Hf Hf Hf O O Zr O O Rb O O Zr Rb Zr Zr O O Rb O O O Rb O", "tags": "000100001100000111100001011101001111100100100110101111101101001110011110211212212211111222212122211111211222112122121222111211122212112221212112111111111111111111", "positions_angstrom": [[8.595, 2.858, 5.108], [7.49, 2.323, 7.418], [4.572, 2.184, 7.702], [4.92, 6.373, 11.576], [8.938, 7.068, 8.359], [7.246, 3.088, 6.009], [4.482, 1.883, 6.113], [7.182, 4.684, 6.292], [7.252, 2.418, 14.679], [5.036, 0.165, 9.176], [0.291, 10.341, 7.772], [3.583, 8.041, 5.656], [9.866, 8.601, 6.066], [5.073, 6.066, 6.22], [10.054, 2.414, 5.71], [10.302, 4.668, 11.606], [2.241, 6.001, 11.81], [5.242, 1.818, 9.236], [4.107, 2.186, 10.405], [5.875, 2.416, 5.429], [7.478, 7.368, 6.258], [3.532, 6.531, 6.26], [8.811, 2.454, 8.34], [5.633, 7.785, 11.02], [6.568, 6.095, 6.795], [9.209, 3.531, 9.494], [2.728, 10.016, 10.464], [3.739, 2.376, 11.969], [2.935, 6.519, 7.781], [3.494, 4.925, 9.757], [10.207, 0.818, 5.372], [3.209, 9.513, 6.244], [3.751, 4.006, 12.218], [10.12, 8.857, 11.546], [2.252, 1.591, 12.0], [3.097, 9.964, 13.289], [9.059, 1.128, 9.249], [2.65, 5.409, 5.446], [6.499, 6.269, 8.416], [6.595, 2.437, 9.682], [4.184, 0.282, 5.868], [2.167, 3.931, 5.987], [1.014, 5.707, 9.527], [8.343, 9.506, 7.885], [10.048, 2.59, 7.32], [7.746, 6.565, 9.414], [4.476, 1.808, 13.272], [9.527, 10.202, 8.782], [8.048, 5.433, 10.54], [0.786, 3.398, 5.284], [3.664, 5.34, 11.317], [2.251, 10.427, 12.011], [9.961, 9.305, 10.012], [4.52, 8.258, 9.95], [0.747, 5.914, 11.137], [2.064, 4.099, 7.622], [3.85, 9.598, 9.328], [0.749, 9.816, 12.183], [1.741, 9.798, 5.648], [8.869, 4.084, 10.985], [8.673, 8.107, 7.09], [3.147, 9.31, 7.846], [0.03, 7.296, 11.496], [5.983, 8.75, 12.293], [7.341, 9.412, 13.006], [3.262, 2.797, 5.583], [2.335, 5.307, 8.692], [7.094, 7.722, 10.333], [9.514, 1.46, 13.883], [8.053, 1.907, 13.335], [8.735, 8.956, 12.328], [0.245, 10.005, 6.182], [3.968, 2.795, 23.825], [0.519, 2.804, 20.291], [6.497, 3.362, 17.68], [1.527, 2.794, 23.886], [6.974, 1.054, 19.989], [2.676, 4.544, 23.46], [9.176, 8.044, 21.872], [9.741, 9.8, 18.3], [0.088, 6.293, 22.362], [9.217, 9.799, 23.822], [5.633, 8.528, 18.332], [3.227, 6.392, 19.813], [0.278, 1.121, 18.294], [2.945, 9.762, 19.641], [10.498, 9.753, 16.271], [9.216, 2.798, 23.824], [6.775, 2.796, 23.879], [2.675, 1.044, 23.459], [6.456, 1.046, 22.061], [3.03, 1.191, 18.086], [7.922, 4.545, 23.453], [4.418, 2.697, 18.37], [1.526, 9.792, 23.884], [0.089, 2.796, 22.356], [9.179, 1.052, 21.868], [10.043, 3.263, 18.486], [1.774, 1.084, 19.75], [5.656, 10.22, 16.142], [4.09, 4.652, 18.005], [8.188, 8.253, 17.937], [2.675, 8.042, 23.462], [4.583, 2.129, 16.23], [2.081, 4.684, 19.992], [5.337, 6.296, 22.352], [6.452, 4.546, 22.062], [7.923, 8.045, 23.454], [5.763, 6.86, 16.44], [6.631, 1.605, 16.429], [3.928, 1.046, 21.874], [8.776, 4.84, 18.523], [6.776, 6.296, 23.877], [3.969, 9.798, 23.831], [7.06, 8.319, 19.745], [3.927, 8.05, 21.875], [1.815, 7.977, 19.822], [7.925, 1.046, 23.451], [1.204, 1.045, 22.07], [0.091, 9.793, 22.355], [0.72, 6.292, 20.347], [7.16, 4.248, 19.368], [8.292, 2.532, 19.594], [5.338, 2.796, 22.353], [7.362, 8.774, 14.499], [1.176, 4.392, 18.296], [5.698, 0.935, 18.4], [1.202, 4.546, 22.074], [1.528, 6.293, 23.892], [3.971, 6.296, 23.828], [5.857, 9.791, 20.386], [6.776, 9.796, 23.88], [1.53, 6.979, 15.266], [0.451, 9.807, 20.206], [9.173, 4.552, 21.869], [3.924, 4.55, 21.872], [9.217, 6.295, 23.833], [5.708, 2.818, 20.186], [1.204, 8.04, 22.073], [4.09, 9.942, 17.924], [5.337, 9.797, 22.356], [4.64, 6.542, 18.22], [8.261, 10.004, 19.716], [6.453, 8.047, 22.063], [6.823, 8.572, 16.426], [3.107, 9.756, 16.12], [9.899, 2.982, 16.498], [1.5, 1.98, 9.316], [7.276, 0.535, 12.86], [1.738, 1.578, 15.138], [3.545, 0.892, 14.86], [4.055, 7.48, 14.103], [10.32, 1.231, 15.68], [1.556, 8.394, 16.423], [8.297, 0.534, 16.966], [3.015, 2.835, 19.89], [2.059, 4.339, 15.642], [6.246, 6.269, 19.667], [3.15, 7.909, 17.828], [0.562, 8.185, 18.253], [8.164, 5.054, 15.67], [8.246, 3.096, 12.152]]}, "structure_after_r2SCAN": {"cell_angstrom": [10.5, 10.5, 29.0], "elements": "O O O O O Si Si O O O O O O O Si O O Si O O O Si Si Si Si O O Si O O O Si O Si O O O O O O O Si O O O Si O Si O O Si Si O O Si O Si O O Si Si O O O Si O Si O O Si O Si O O O O Hf Hf O Hf Hf O O O O O O O O Hf O O Hf Hf O Hf O Hf Hf O O O Hf O Hf Hf O Hf O Hf O O O O Hf O Hf Hf O Hf O Hf O Hf O O O O O O O O O O O O O O O Hf Hf Hf O O Zr O O Rb O O Zr Rb Zr Zr O O Rb O O O Rb O", "tags": "000100001100000111100001011101001111100100100110101111101101001110011110211212212211111222212122211111211222112122121222111211122212112221212112111111111111111111", "positions_angstrom": [[8.595, 2.858, 5.108], [7.49, 2.323, 7.418], [4.572, 2.184, 7.702], [4.974, 6.417, 11.534], [8.938, 7.068, 8.359], [7.246, 3.088, 6.009], [4.482, 1.883, 6.113], [7.182, 4.684, 6.292], [7.193, 2.667, 14.397], [5.046, 0.166, 9.174], [0.291, 10.341, 7.772], [3.583, 8.041, 5.656], [9.866, 8.601, 6.066], [5.073, 6.066, 6.22], [10.054, 2.414, 5.71], [10.349, 4.743, 11.549], [2.297, 6.053, 11.788], [5.278, 1.816, 9.203], [4.116, 2.268, 10.294], [5.875, 2.416, 5.429], [7.478, 7.368, 6.258], [3.532, 6.531, 6.26], [8.811, 2.454, 8.34], [5.628, 7.853, 10.965], [6.568, 6.095, 6.795], [9.223, 3.607, 9.412], [2.707, 10.088, 10.422], [3.791, 2.442, 11.858], [2.935, 6.519, 7.781], [3.502, 4.938, 9.743], [10.207, 0.818, 5.372], [3.209, 9.513, 6.244], [3.816, 4.057, 12.178], [10.144, 8.924, 11.516], [2.279, 1.711, 11.908], [3.062, 10.098, 13.233], [9.099, 1.141, 9.263], [2.65, 5.409, 5.446], [6.499, 6.269, 8.416], [6.643, 2.385, 9.664], [4.184, 0.282, 5.868], [2.167, 3.931, 5.987], [1.037, 5.786, 9.513], [8.343, 9.506, 7.885], [10.048, 2.59, 7.32], [7.739, 6.617, 9.395], [4.609, 1.815, 13.065], [9.527, 10.202, 8.782], [8.089, 5.532, 10.53], [0.786, 3.398, 5.284], [3.714, 5.387, 11.284], [2.233, 10.549, 11.955], [9.994, 9.257, 9.955], [4.466, 8.273, 9.935], [0.799, 5.999, 11.123], [2.064, 4.099, 7.622], [3.833, 9.63, 9.316], [0.712, 9.975, 12.108], [1.741, 9.798, 5.648], [8.924, 4.182, 10.894], [8.673, 8.107, 7.09], [3.147, 9.31, 7.846], [0.117, 7.377, 11.552], [5.971, 8.876, 12.186], [7.34, 9.562, 12.851], [3.262, 2.797, 5.583], [2.335, 5.307, 8.692], [7.077, 7.799, 10.262], [9.508, 1.659, 13.708], [8.046, 2.055, 13.152], [8.722, 9.004, 12.227], [0.245, 10.005, 6.182], [3.838, 3.286, 23.464], [0.357, 3.301, 19.918], [6.358, 3.816, 17.357], [1.396, 3.286, 23.524], [6.854, 1.531, 19.633], [2.545, 5.035, 23.099], [9.045, 8.535, 21.51], [9.554, 10.249, 18.012], [-0.043, 6.784, 22.0], [9.086, 10.29, 23.46], [5.45, 8.962, 18.055], [3.057, 6.824, 19.56], [0.135, 1.597, 17.895], [2.733, 10.243, 19.423], [10.344, 10.18, 15.993], [9.085, 3.29, 23.463], [6.644, 3.287, 23.517], [2.544, 1.535, 23.098], [6.325, 1.538, 21.699], [2.891, 1.642, 17.797], [7.791, 5.037, 23.091], [4.281, 3.162, 18.042], [1.396, 10.284, 23.523], [-0.041, 3.287, 21.994], [9.048, 1.543, 21.506], [9.883, 3.776, 18.092], [1.582, 1.586, 19.403], [5.515, 10.685, 15.739], [3.928, 5.114, 17.687], [8.005, 8.681, 17.693], [2.544, 8.534, 23.1], [4.477, 2.604, 15.942], [1.92, 5.124, 19.649], [5.207, 6.788, 21.99], [6.321, 5.038, 21.7], [7.792, 8.536, 23.092], [5.565, 7.291, 16.196], [6.516, 2.02, 16.164], [3.797, 1.538, 21.512], [8.604, 5.329, 18.117], [6.645, 6.788, 23.516], [3.838, 10.29, 23.47], [6.892, 8.788, 19.478], [3.796, 8.541, 21.513], [1.631, 8.403, 19.492], [7.794, 1.538, 23.09], [1.073, 1.536, 21.708], [-0.04, 10.285, 21.993], [0.528, 6.754, 19.986], [7.028, 4.721, 19.028], [8.162, 3.028, 19.253], [5.207, 3.287, 21.991], [7.35, 8.999, 14.363], [1.032, 4.872, 17.927], [5.537, 1.378, 18.076], [1.071, 5.038, 21.713], [1.398, 6.785, 23.531], [3.84, 6.788, 23.467], [5.656, 10.292, 20.019], [6.646, 10.288, 23.518], [1.403, 7.382, 15.002], [0.254, 10.318, 19.848], [9.042, 5.043, 21.508], [3.794, 5.041, 21.51], [9.086, 6.786, 23.471], [5.574, 3.292, 19.833], [1.073, 8.531, 21.711], [3.91, 10.372, 17.813], [5.206, 10.288, 21.994], [4.458, 6.985, 17.977], [8.095, 10.44, 19.476], [6.323, 8.538, 21.701], [6.628, 8.992, 16.208], [2.991, 10.128, 15.994], [9.783, 3.439, 16.125], [1.524, 1.974, 9.256], [7.316, 0.669, 12.655], [1.786, 1.949, 14.896], [3.607, 1.146, 14.712], [3.923, 7.653, 13.924], [10.419, 1.663, 15.464], [1.394, 8.809, 16.153], [8.082, 0.943, 16.857], [2.861, 3.307, 19.565], [2.017, 4.748, 15.296], [6.064, 6.724, 19.395], [2.932, 8.339, 17.652], [0.36, 8.619, 17.948], [7.982, 5.476, 15.228], [8.247, 3.215, 11.99]]}, "run_times": ["melt and quench of 2 cells with the learned potential PET-MAD, 64 runs (162 atoms): 2,123 to 4,220 s each on 4 vCPUs (AMD EPYC, Intel Xeon).", "r²SCAN relaxation, 127 runs (162 atoms): 100 to 1,238 s each on 16 vCPUs (AMD EPYC, Intel Xeon).", "HSE06 single point, 4 runs (162 atoms): 411 to 592 s each on 16 vCPUs (AMD EPYC)."]}